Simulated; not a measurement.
{"formula": "PtHg2", "space_group": "P4/mmm", "property": "relaxed structure and ground state", "method": {"name": "BEEF-vdW", "program": "VASP 6.6.1", "in_general": "The crystal is relaxed with density functional theory in VASP, a plane-wave PAW code, using BEEF-vdW, a nonlocal van der Waals functional that was trained on molecules, solids and surfaces, with spin. DFT starts from a learned potential's guess (PET-MAD or PET-OMat) where that lies near the starting structure, and from the starting structure too where the guess goes far. A few collinear magnetic orders are tried wherever a moment survives, and the relaxation keeps the starting symmetry unless such an order lowers it. All this is at 0 K, for perfectly ordered crystals, without zero-point energy, spin–orbit coupling or a Hubbard U. VASP gives the energies, forces and stresses, and our own optimiser moves the atoms and the cell, with the stress corrected for the finite cutoff."}, "values": {"volume_Å3_per_atom": 24.11, "density_g_per_cm3": 13.69, "formation_energy_eV_per_atom": 0.112, "band_gap_eV": 0.0, "magnetic_order": "none"}, "structure": {"cell": {"a": 4.893, "c": 3.021}, "sites": [["Pt", "1a", 0, 0, 0], ["Hg", "2e", 0, 0.5, 0.5]], "relaxed_in": "BEEF-vdW", "starting_structure": "a measured one from the Crystallography Open Database", "before_relaxation": {"space_group": "P4/mmm", "cell": {"a": 4.687, "c": 2.913}, "sites": [["Pt", "1a", 0, 0, 0], ["Hg", "2e", 0, 0.5, 0.5]]}}, "measured": ["Measured at an unlisted temperature: a = 4.687 Å and c = 2.913 Å (Monatshefte für Chemie 84, 211, 1953; COD 1523216). The relaxed volume is 13.0% larger."], "notes_on_the_results": {"notes": ["Relaxed PtHg₂: space group P4/mmm, 3 atoms in the primitive cell, 24.11 Å³ per atom, 13.69 g/cm³", "Neighbours: Pt has 8 Hg at 2.88 Å and 2 Pt at 3.02 Å. Hg has 4 Pt at 2.88 Å and 6 Hg (2 at 3.02 and 4 at 3.46 Å).", "Formation energy: 0.112 eV per atom, from fcc Pt (space group Fm-3m, ferromagnetic in BEEF-vdW, unlike the real metal) and fcc Hg (space group Fm-3m, not its usual form; BEEF-vdW hardly binds mercury, so this is a much expanded insulator, and not the metal).", "Magnetism: no moments. No lower state came from starting with parallel spins.", "Band gap (BEEF-vdW): none, so it is a metal. The density of states at the Fermi level, averaged over about 0.1 eV, is 0.33 per eV per atom."]}, "run_times": {"this_calculation": ["VASP, BEEF-vdW single point, 3 runs (3 atoms, light settings): from 17 s (72 k-points, spin-polarised) to 29 s (350 k-points, spin-polarised) on 16 vCPUs, summing to 64 s.", "The learned potential PET-OMat, finite-difference Hessian to precondition DFT's relaxation, 2 runs (3 atoms): 9 s each on 4 vCPUs (Intel Xeon).", "VASP, BEEF-vdW relaxation, 2 runs (3 atoms, 3 steps): 2.2 min (252 k-points) and 5.4 min (1,536 k-points) on 16 vCPUs (AMD EPYC).", "VASP, BEEF-vdW single point with band energies (3 atoms, 576 k-points, bands at 163 k-points): 41 s on 16 vCPUs (AMD EPYC).", "Together these used 2.5 vCPU-hours."]}}